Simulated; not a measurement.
{"property": "binding of a point defect to a dislocation", "host": "BAs", "host_structure": "zinc-blende", "dislocation": "30° Shockley partial", "burgers_vector": "1/6⟨112⟩, 1.95 Å long", "line": "⟨110⟩", "glide_plane": "{111}", "core": "B core", "form": "glide set, with its core atoms paired along the line", "defect": "interstitial Be", "series": ["Interstitials at the 30° Shockley partial (B core) in BAs, by defect", "Interstitial Be at the dislocations of BAs, by dislocation"], "definition": "The defect's energy in the perfect crystal less that at its best place found at the core, each over the same cell without it, so that a positive value means attraction. The defect is defined by the atoms added and removed, and may take any shape. The main value has the Fermi level at the middle of each method's own gap, and on each side the charge that HSE06 makes stable there, among those found. The cores' own bands keep their filling.", "cell": "A periodic cell of 576 atoms, 13.5 Å long along the line, has two straight dislocations of opposite sign, joined by a ribbon of intrinsic stacking fault. Each lies 16 Å from the nearest other, and the cell was strained to cancel its mean stress, except along the line. The two cores are chemically unlike, and can carry opposite charges, which shifts each one's electrostatic potential. One dislocation takes the defect.", "method": "Plane-wave PAW DFT in our DFT code, at 0 K, with no vibrations or spin–orbit coupling. Every run has a cutoff of 330 eV (the middle of its fade, and below the program's default for many elements), with our DFT code's larger frozen core for As, and Gaussian smearing of 0.01 eV. r²SCAN relaxed the structures, at its own lattice. The values in HSE06 and a dielectric-dependent r²SCAN hybrid (10.7% exact exchange, which is 1/ε∞ in r²SCAN) are single points on those. Each supercell's energy follows our DFT code's search for lower electronic states, magnetic ones included. The reference is a perfect supercell of 576 atoms with the same length along the line. Forces are under 0.02 eV/Å, at the k-point (¼, ¼, ¼). Charged cells have Kumagai and Oba's correction, with r²SCAN's static permittivity (a mean of 9.4), and the two cells are aligned by the potential at the atoms farthest from the cores. A charge counts only where our own test finds its carriers bound to the defect, and not spread through the cell or along a core. A carrier that only a hybrid's own relaxation would trap is missed.", "search": "At the core the learned potential PET-MAD made 192 relaxations, from unlike hollows and other places and from random leaps. At each charge of the main search another learned potential relaxed 144 starts. In 168 more in all, the interstitial had changed places with a near atom. DFT relaxed 42 structures: the lowest of those, and at other charges its own lowest and some with a bond opened. The perfect crystal was searched likewise, with 26 in DFT.", "known_errors": "This kind of calculation missed its small check against measurements. In Si, r²SCAN binds neutral O 44% and neutral B 90% more strongly than measured, and neutral Au 53% more weakly, though measurements average over sites. A weaker check of sites, mostly against images of nitride alloys, passed with 9 of 10: in eight cases in GaN, AlN and diamond (four from one experiment) r²SCAN puts the solute on the observed side of the core, as its size alone would, and in GaN it picks the dislocation that gathers more Al, but not the one that gathers more Mg. Binding energies in other hosts, and the charge levels, are unchecked. In 15 repeats, a cell with 1.8 times the atoms changed r²SCAN's binding by 0.025 eV (3%) on average, and by up to 0.08 eV (20%) for a charged dopant in GaAs. In 5, a longer line changed it by 0.016 eV (1%) on average. In 29 random cases, two searches from different seeds, one twice as wide and neither with exchanges of atoms, gave main values within 0.05 eV in 25. For a vacancy and an interstitial in SiC they differed by 0.6 and 0.7 eV (19 and 66%). In 6 cases the energy at some charge differed by over 0.1 eV, so the other charges and the levels are less sure. On 67 bindings in 14 semiconductors, r²SCAN in VASP differed by 0.024 eV (2%) on average, and at most by 0.18 eV (43%), for Cu in InP. That leaves out five in which VASP ended in another spin state, and those in which it gave no value. In 58 tests of r²SCAN, PBEsol and RPBE on small cells, these settings gave forces within 0.5% of those at 600 eV with the default cores.", "doubts": ["Some of these results are doubtful; see the notes after them."], "charge": {"at_the_core": 0, "in_the_perfect_crystal": 2}, "binding_energy_eV": {"r²SCAN": 2.84, "HSE06": 2.64, "dielectric-dependent r²SCAN hybrid": 2.89}, "by_charge": {"+2": {"r²SCAN at the core": "4 As + 2 B at 2.19–2.70 Å, 0.0 μB, and metastable, as freeing carriers to a band gains 0.26 eV", "r²SCAN in the perfect crystal": "4 B + 6 As at 2.07–2.47 Å, 0.0 μB"}, "+1": {"r²SCAN at the core": "4 As + 1 B at 2.17–2.36 Å, 1.0 μB, and metastable, as freeing carriers to a band gains 0.15 eV", "r²SCAN in the perfect crystal": "4 B + 6 As at 2.06–2.47 Å, 1.0 μB"}, "0": {"r²SCAN at the core": "4 As at 2.15–2.22 Å, 0.0 μB", "r²SCAN in the perfect crystal": "4 B + 6 As at 2.05–2.47 Å, 0.0 μB", "binding_eV": {"r²SCAN": 3.51}}, "−1": {"r²SCAN at the core": "not calculated", "r²SCAN in the perfect crystal": "4 As at 2.13–2.15 Å, 1.0 μB"}, "−2": {"r²SCAN at the core": "changes the other dislocation's bonds, probably by passing carriers to it", "r²SCAN in the perfect crystal": "4 As at 2.13–2.15 Å, 0.0 μB"}}, "charge_levels": {"about": "Transitions between the charges that count, in eV above the perfect crystal's valence edge, so with no shallow, hydrogen-like ones. HSE06 has only the charges that r²SCAN makes stable, or nearly so, in or near its gap, at the core or in the crystal. The core's are given only within the window in which the clean core stays neutral, as judged by the clean array's bands and by opening a bond to trap two carriers.", "r²SCAN": {"crystal's_gap": 1.4, "in_the_perfect_crystal": {"+2/+1": 0.86, "+1/−1": 0.97, "−1/−2": 1.16}, "window": [0.11, 0.7], "at_the_core": "none found", "binding_eV_with_the_Fermi_level_at_the_window's_ends": [1.66, 2.84]}, "HSE06": {"crystal's_gap": 1.84, "in_the_perfect_crystal": {"+2/+1": 1.26, "+1/−1": 1.27, "−1/−2": 1.44}, "window": [0.12, 1.16], "at_the_core": "none found", "binding_eV_with_the_Fermi_level_at_the_window's_ends": [1.04, 3.12]}}, "by_place": {"about": "r²SCAN's binding at each unlike place that it relaxed, with the charge +2 there and in the perfect crystal. It leaves out 1 where the defect didn't hold that charge or the other dislocation changed, which may be lower.", "columns": ["x from the core's middle (Å)", "y", "the clean site's volume (% over the crystal's)", "nearest atoms", "binding (eV)"], "rows": [[2.7, 0.3, 0.2, "4 As + 2 B at 2.19–2.70 Å"], [-1.0, 1.3, -4.4, "4 B + 1 As at 1.83–2.21 Å"], [0.1, 0.5, 1.5, "2 B + 2 As at 1.89–2.34 Å"], [0.2, -1.6, 3.8, "3 B + 3 As at 1.92–2.37 Å"], [-0.8, -0.8, "3 B + 2 As at 1.95–2.33 Å"], [0.2, -1.2, -0.1, "4 B + 1 As at 1.90–2.35 Å"], [-2.6, -1.7, 3.3, "4 B + 4 As at 2.01–2.47 Å"], [1.0, 3.8, -2.3, "4 B + 6 As at 2.01–2.50 Å"], [0.6, 0.4, 3.8, "2 B + 2 As at 1.92–2.37 Å"], [0.2, -1.4, 3.4, "3 B + 3 As at 2.01–2.19 Å"], [-1.4, -4.5, 3.6, "4 B + 5 As at 2.04–2.51 Å"]]}, "structures_in_r²SCAN": {"about": "Of the main states. Atoms are given in Å from the guest, with z along the line, and at the core y normal to {111}. The crystal's nearest neighbours are 2.07 Å apart. An interstitial's clean site is the six nearest atoms of the clean cell. A Löwdin charge depends on its basis, and suits only a comparison of the two places.", "clean_core": {"period_ang": 6.77, "in_6.77_ang_of_line": {"rings_of_3_4_5_or_7_atoms": {"5": 3}, "atoms_without_their_four_usual_neighbours": {"B bonded to 3 As and 1 B": 2}}, "shortest_and_longest_bonds_ang": {"B–As": [2.0, 2.19], "B–B": [1.82, 1.82]}, "least_and_greatest_bond_angle_deg": [87, 130]}, "at_the_core": {"ang_from_the_core's_middle": 2.8, "side": "level with its middle", "clean_site's_Voronoi_volume_percent_over_the_crystal's": 2.9, "nearest_atoms": "4 As at 2.15–2.22 Å", "host_atoms_that_moved_over_0.3_bonds": 2, "Lowdin_charge_e": 1.38, "moment_added_to_the_cell_muB": 0.0, "atoms": ["Be 0.00 0.00 0.00", "As 0.24 2.13 0.14", "As -1.07 -0.70 1.75", "As 2.03 -0.76 -0.13", "As -0.81 -0.83 -1.89", "B -2.71 0.19 -1.52", "B -0.68 2.82 -1.53", "B -1.14 -2.78 1.34", "B 0.18 -0.06 3.30", "B 1.89 -2.84 -0.31", "B 3.06 -0.06 1.55", "B -0.71 2.82 1.87", "B 3.03 -0.06 -1.79", "As -0.14 -3.50 -0.37", "B 2.18 2.78 0.06", "B 0.18 -0.06 -3.54", "As -2.61 2.20 -1.35"]}, "in_the_perfect_crystal": {"nearest_atoms": "4 B + 6 As at 2.07–2.47 Å", "host_atoms_that_moved_over_0.3_bonds": 0, "Lowdin_charge_e": 1.6, "moment_added_to_the_cell_muB": 0.0, "charge_correction_eV": 0.37, "atoms": ["Be 0.00 0.00 0.00", "B -1.95 -0.69 0.00", "B 0.00 2.07 0.00", "B 0.98 -0.69 -1.69", "B 0.98 -0.69 1.70", "As -2.01 1.42 0.00", "As -1.00 -1.42 -1.74", "As 1.01 1.42 -1.74", "As -1.00 -1.42 1.74", "As 1.01 1.42 1.74", "As 2.02 -1.42 0.00"]}}, "notes_on_the_results": {"doubts": ["Atoms over two bonds from the defect moved by up to 0.6 Å, so the core has shifted or been rebuilt, and the value holds for one defect in each 14 Å of line.", "In r²SCAN the clean cell would itself take up charge at that Fermi level, so the neutral line isn't the true reference there."]}, "run_times": ["r²SCAN relaxation of the host alone in the dipole's cell, with a search for lower electronic states, in our DFT code (576 atoms): 33 s on one H100.", "a search of a defect's sites and shapes, with the learned potential PET-MAD, 2 runs (576 atoms): 427 to 603 s each on 16 vCPUs (AMD EPYC).", "r²SCAN relaxation of the defect in the dipole's cell, with a search for lower electronic states, in our DFT code, 42 runs (577 atoms): 20 to 139 s each on one H100.", "relaxations with a learned potential, and not DFT, 16 runs (577 atoms): 9 to 53 s each on one shared H100.", "r²SCAN relaxation of the host after the guest has left, in the dipole's cell, with a search for lower electronic states, in our DFT code, 6 runs (576 atoms): 22 to 34 s each on one H100.", "HSE06 single point of the defect in the dipole's cell, with a search for lower electronic states, in our DFT code, 3 runs (577 atoms): 37 to 42 s each on one H100.", "HSE06 single point of the host alone in the dipole's cell, with a search for lower electronic states, in our DFT code (576 atoms): 39 s on one H100.", "r²SCAN relaxation of carriers that the clean core traps, in the dipole's cell, with a search for lower electronic states, in our DFT code, 2 runs (576 atoms): 32 to 42 s each on one H100.", "dielectric-dependent r²SCAN hybrid single point of the defect in the dipole's cell, with a search for lower electronic states, in our DFT code (577 atoms): 48 s on one H100.", "dielectric-dependent r²SCAN hybrid single point of the host alone in the dipole's cell, with a search for lower electronic states, in our DFT code (576 atoms): 48 s on one H100.", "r²SCAN relaxation of the host alone in the perfect supercell, with a search for lower electronic states, in our DFT code (576 atoms): 20 s on one H100.", "r²SCAN relaxation of the defect in the perfect supercell, with a search for lower electronic states, in our DFT code, 26 runs (577 atoms): 22 to 67 s each on one H100.", "HSE06 single point of the defect in the perfect supercell, with a search for lower electronic states, in our DFT code, 4 runs (577 atoms): 38 to 42 s each on one H100.", "HSE06 single point of the host alone in the perfect supercell, with a search for lower electronic states, in our DFT code (576 atoms): 38 s on one H100.", "dielectric-dependent r²SCAN hybrid single point of the defect in the perfect supercell, with a search for lower electronic states, in our DFT code (577 atoms): 46 s on one H100.", "dielectric-dependent r²SCAN hybrid single point of the host alone in the perfect supercell, with a search for lower electronic states, in our DFT code (576 atoms): 47 s on one H100."]}